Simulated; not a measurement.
{"formula": "Y3Pd2Au", "space_group": "P4/mmm", "property": "optical response and colour of a metal", "method": {"name": "r²SCAN", "program": "dft", "known_error": "In our tests on 21 metals, its reflectance near 633 nm missed the measured one by 4 percentage points in the median, but by 19 to 28 in copper, TiN and AuAl₂, and in an earlier test by 38 in VN."}, "notes": ["The spectrum is that of independent particles, without local fields or spin–orbit coupling. The free electrons' damping isn't calculated, but taken as 0.1 eV. The transitions between bands are smeared by 0.1 eV, and their lifetimes, which would smooth peaks and dips, are left out.", "A reflectance is a flat surface's at normal incidence, and the colour is that of its mirror reflection in daylight. They and ε are means over polarisations. The film is free-standing and has that mean ε, and the sunlight is AM1.5G. The sphere is far smaller than the wavelength, and a value for a range is a mean over photon energy.", "The lowest plasmon is taken as the first energy at which ε₁ rises through zero with an ε₂ under 2, or under 5 if that zero is sharp. The strongest peak of energy loss can lie far higher. Over 8 eV ε₁ often grazes zero, so the plasmon can be many eV wide, and another zero could have counted. Its energy hasn't been tested against measurement."], "caution": "The crystal's structure or ground state is in some doubt; see the notes after the results.", "values": {"unscreened_plasma_energy_of_free_electrons_eV": 5.5, "least_unscreened_plasma_energy_over_polarisations_eV": 4.97, "polarisation_of_plasmon_and_onset": "across c", "lowest_plasmon_eV": 11.32, "interband_onset_eV": null, "reflectance_percent": {"450 nm": 30, "550 nm": 44, "633 nm": 60, "650 nm": 62}, "permittivity_at_633_nm": {"ε1": -5.8, "ε2": 6.5}, "interband_ε2": {"0.5 eV": 53, "0.75 eV": 16, "1 eV": 10, "1.25 eV": 12, "1.5 eV": 9.4, "2 eV": 5.9, "3 eV": 4.5, "5 eV": 9.8}, "plasmonic_quality_−ε1/ε2_at_633_nm": 0.89, "colour_CIELAB": {"L*": 73, "a*": 9, "b*": 20, "C*": 22}, "sunlight_absorbed_by_an_opaque_piece_percent": 38, "daylight_through_a_10_nm_film_percent": 57, "width_of_hyperbolic_range_eV": 0.0, "absorption_of_a_small_sphere_in_water_um2_per_um3": {"400 to 700 nm": 34, "700 to 1350 nm": 7.0}, "mean_interband_ε2_from_800_to_2500_nm": 16}, "structure": {"cell": {"a": 3.523, "c": 10.623}, "sites": [["Y", "1a", 0, 0, 0], ["Y", "2g", 0, 0, 0.3276], ["Pd", "2h", 0.5, 0.5, 0.1633], ["Au", "1d", 0.5, 0.5, 0.5]], "relaxed_in": "r²SCAN", "starting_structure": "a calculated one from the Alexandria database"}, "ground_state": {"method": "r²SCAN", "program": "dft", "energy_above_hull_meV_per_atom": 43, "magnetic_order": "none"}, "notes_on_the_results": {"notes": ["The free electrons' plasma energy is 5.50 eV (5.7 across c and 5.0 along c). The plasmon is given for light polarised across c, where the crystal conducts best. That polarisation's ε₁ first rises through zero at 2.57 eV, but with an ε₂ of 5.1 that is too damped to count as a plasmon. The lowest zero that is sharp, or has little loss, is the plasmon at 11.32 eV.", "Up to 8 eV, the mean ε₂ of the transitions between bands has a local peak of 11 at 4.5 eV. For light polarised across c, the ε₂ of the transitions between bands is already over 1 at 0.3 eV, the lowest energy that is looked at, so no onset is given. A clear window, in which it stays under 1 just above the plasmon, is looked for only where the plasmon lies under 5 eV.", "At 633 nm, depending on the polarisation, it reflects 62% across c and 57% along c, a contrast of 5 points.", "Between 0.5 and 5 eV, a small sphere of it in water absorbs with its most prominent peak at 2.24 eV, where its cross-section for each volume is 46 μm² per μm³ and ε is −2.7 + 5.0i for the polarisation that absorbs most. The sphere's plasmon needs ε₁ near −3.5 and a small ε₂.", "From 5.75 eV to 5.93 eV, ε₁ is negative for one polarisation and positive for another, and that is the widest of several such stretches. But to count as hyperbolic it has to be larger in size than ε₂ in both, and no such range is 0.05 eV wide. Within that stretch it comes nearest at 5.88 eV, where ε is −0.41 + 8.6i across c and 0.44 + 8.7i along c.", "The remaining notes are on the crystal's structure and ground state.", "Another structure of this formula, one built by analogy with a form of Dy₃NiPd₂, in space group P2_1/m, lies 43 meV per atom below the crystal."]}, "run_times": {"this_property": ["r²SCAN single point with independent-particle optics (6 atoms, 432 k-points, 110 bands, k·p interpolation between the k-points): 89 s on 4 vCPUs (Intel Xeon)."]}}